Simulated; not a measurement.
{"formula": "PrCo2As2", "space_group": "I4/mmm", "property": "magnetic ground state among collinear orders", "method": {"name": "r²SCAN", "program": "our DFT code", "known_error": "On metals of V to Ni other than oxides and halides in our tests, it told rightly whether a magnet has a net moment or is an antiferromagnet in 82 of 96, made strong magnets' net moments 14% too large on average, and gave moments to 13 of 22 that have no magnetic order. Its competing phases and elements may have used one too. Put on one zero, their energies agreed within 0.13 meV per atom in nine of ten, but about one magnetic run in fifty ended in another state."}, "notes": ["The moments are spins alone, and a site's is that within a sphere whose radius is about 0.4 of its atom's shortest bond.", "The polarisation is averaged over about 0.1 eV.", "Moments that are too large can reverse the polarisation's sign, as they do in iron.", "Pr is calculated as trivalent, with its 4f electrons held in the core, so their moment and levels are left out. Its PAW file is pslibrary's, regenerated with an added f projector that was set by agreement with VASP.", "r²SCAN puts the magnetic metals Cr, Fe and Co too low in energy beside many of their compounds, so one that has been made can seem unstable, most of all where that element is among its competing phases.", "In our tests r²SCAN made most magnetic metals' net moments too large, a few by over half. A weak moment can be several times too large, and even a large one may not be real."], "caution": "Some of these results are doubtful; see the notes after them.", "values": {"magnetic_order_without_4f_moments": "ferromagnetic", "kind_of_order_is_decided_in_this_method": false, "net_moment_without_4f_moments_μB_per_formula_unit": 1.91, "magnetisation_without_4f_moments_T": 0.27, "site_moments_without_4f_moments_μB": {"Co": 0.99}, "spin_polarisation_at_fermi_level_percent_without_4f_moments": 5, "list_of_orders": [{"order": "parallel spins", "energy_meV_per_magnetic_atom": 0}, {"order": "spins opposed in none of the Co–Co pairs at 2.86 Å and all at 5.12 Å", "energy_meV_per_magnetic_atom": 2.4}, {"order": "spins opposed in 1/4 of the Co–Co pairs at 2.86 Å and none at 5.12 Å", "energy_meV_per_magnetic_atom": 38}, {"order": "spins opposed in half of the Co–Co pairs at 2.86 Å and half at 5.12 Å", "energy_meV_per_magnetic_atom": 86}, {"order": "spins opposed in all of the Co–Co pairs at 2.86 Å and none at 5.12 Å (0.7 μB on Co)", "energy_meV_per_magnetic_atom": 196}]}, "structure": {"cell": {"a": 4.049, "c": 10.242}, "sites": [["Pr", "2a", 0, 0, 0], ["Co", "4d", 0, 0.5, 0.25], ["As", "4e", 0, 0, 0.3617]], "relaxed_in": "r²SCAN", "starting_structure": "a calculated one from the Materials Project"}, "ground_state": {"method": "r²SCAN", "program": "our DFT code", "energy_above_hull_meV_per_atom": 65}, "notes_on_the_results": {"notes": ["By their coarse meshes of k-points, the list's energies can be several meV off.", "Learned potentials relaxed some other structures of this formula and put them higher, and DFT didn't calculate them, so one may still be lower.", "The magnetic order is undecided, since the lowest states are too close to rank with confidence. One of them has opposed spins and no net moment, and the values are for another.", "No state is clearly lower than this one, of those found from ten collinear starts. The list's distances and energies, per Co, are from rougher runs with fewer k-points, on the structure relaxed from parallel spins. With the two compared states relaxed and with the full k-points, the best other state lies 0.1 meV per Co lower. That is so slight that parallel spins are shown by convention. The list leaves out further states, from +95 up."]}}